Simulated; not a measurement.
{"formula": "Zr3Cu4Zn4", "space_group": "C2/m", "property": "optical response and colour of a metal", "method": {"name": "r²SCAN", "program": "dft", "known_error": "In our tests on 21 metals, its reflectance near 633 nm missed the measured one by 4 percentage points in the median, but by 19 to 28 in copper, TiN and AuAl₂, and in an earlier test by 38 in VN."}, "notes": ["The spectrum is that of independent particles, without local fields or spin–orbit coupling. The free electrons' damping isn't calculated, but taken as 0.1 eV. The transitions between bands are smeared by 0.1 eV, and their lifetimes, which would smooth peaks and dips, are left out.", "A reflectance is a flat surface's at normal incidence, and the colour is that of its mirror reflection in daylight. They and ε are means over polarisations. The film is free-standing and has that mean ε, and the sunlight is AM1.5G. The sphere is far smaller than the wavelength, and a value for a range is a mean over photon energy.", "r²SCAN puts the filled d bands of Cu too high, so any transitions from them begin too low, in a true metal by some tenths of an eV.", "The lowest plasmon is taken as the first energy at which ε₁ rises through zero with an ε₂ under 2, or under 5 if that zero is sharp. The strongest peak of energy loss can lie far higher. Over 8 eV ε₁ often grazes zero, so the plasmon can be many eV wide, and another zero could have counted. Its energy hasn't been tested against measurement."], "values": {"unscreened_plasma_energy_of_free_electrons_eV": 3.14, "least_unscreened_plasma_energy_over_polarisations_eV": 2.63, "polarisation_of_plasmon_and_onset": "in the direction in which the crystal conducts best", "lowest_plasmon_eV": 14.27, "interband_onset_eV": null, "reflectance_percent": {"450 nm": 47, "550 nm": 51, "633 nm": 54, "650 nm": 54}, "permittivity_at_633_nm": {"ε1": -2.7, "ε2": 17}, "interband_ε2": {"0.5 eV": 84, "0.75 eV": 47, "1 eV": 34, "1.25 eV": 27, "1.5 eV": 22, "2 eV": 16, "3 eV": 12, "5 eV": 10}, "plasmonic_quality_−ε1/ε2_at_633_nm": 0.16, "colour_CIELAB": {"L*": 77, "a*": 0, "b*": 4, "C*": 4}, "sunlight_absorbed_by_an_opaque_piece_percent": 42, "daylight_through_a_10_nm_film_percent": 28, "width_of_hyperbolic_range_eV": 0.0, "absorption_of_a_small_sphere_in_water_um2_per_um3": {"400 to 700 nm": 18, "700 to 1350 nm": 6.0}, "mean_interband_ε2_from_800_to_2500_nm": 39}, "structure": {"cell": {"a": 9.58, "b": 4.291, "c": 8.356, "beta": 95.44}, "sites": [["Zr", "2a", 0, 0, 0], ["Zr", "4i", 0.1871, 0, 0.7128], ["Cu", "4i", 0.3744, 0, 0.4833], ["Cu", "4i", 0.4829, 0, 0.7696], ["Zn", "4i", 0.1206, 0, 0.3443], ["Zn", "4i", 0.3086, 0, 0.0411]], "relaxed_in": "r²SCAN", "starting_structure": "a calculated one from the Alexandria database"}, "ground_state": {"method": "r²SCAN", "program": "dft", "energy_above_hull_meV_per_atom": 77, "magnetic_order": "none"}, "notes_on_the_results": {"notes": ["The free electrons' plasma energy is 3.14 eV (3.4 at 37° from a, 3.4 along b and 2.6 at 42° from c). The plasmon is given for light polarised in the direction in which the crystal conducts best. That polarisation's ε₁ first rises through zero at 4.32 eV, but with an ε₂ of 8.2 that is too damped to count as a plasmon. The lowest zero that is sharp, or has little loss, is the plasmon at 14.27 eV.", "For light polarised in the direction in which the crystal conducts best, the ε₂ of the transitions between bands is already over 1 at 0.3 eV, the lowest energy that is looked at, so no onset is given. A clear window, in which it stays under 1 just above the plasmon, is looked for only where the plasmon lies under 5 eV.", "At 633 nm, by axis, ε is −9.6 + 20i at 18° from a, 0.21 + 13i along b and 1.1 + 17i at 24° from c. Depending on the polarisation, the reflectance runs from 47 to 64%, a contrast of 17 points.", "The absorption of a small sphere of it in water has no strong, clear peak between 0.5 and 5 eV, but rises to 49 μm² per μm³ by 5 eV. The sphere's plasmon needs ε₁ near −3.5 and a small ε₂.", "From 1.66 eV to 3.83 eV, ε₁ is negative for one polarisation and positive for another, and that is the widest of several such stretches. But to count as hyperbolic it has to be larger in size than ε₂ in both, and no such range is 0.05 eV wide. Within that stretch it comes nearest at 2.77 eV, where ε is −3.7 + 11i at 10° from a and 3.6 + 10i along b."]}, "run_times": {"this_property": ["r²SCAN single point with independent-particle optics (11 atoms, 360 k-points, 148 bands, k·p interpolation between the k-points): 1.8 min on 16 vCPUs (Intel Xeon)."]}}